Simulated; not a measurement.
{"formula": "Ti2Mn", "space_group": "I4/mmm", "property": "magnetic moments under pressure", "method": {"name": "r²SCAN, from cells of slightly less and more volume with the shape and atoms relaxed, at 0 K", "program": "dft", "known_error": "In our tests of r²SCAN on three strongly magnetic metals, the net moment's fall with pressure was within 12% of the measured one in two of them, but three times too small in YFe₂, and in 29 crystals whose d ln m/d ln V was 1 or more, another meta-GGA found no magnetic order in half, and typically differed by a factor of two in the rest."}, "caution": "The crystal's structure or ground state is in some doubt; see the notes after the results.", "values": {"log_moment_slope_with_log_volume": 5.1, "hydrostatic_bulk_modulus_GPa": 130}, "structure": {"cell": {"a": 3.016, "c": 9.712}, "sites": [["Ti", "4e", 0, 0, 0.3549], ["Mn", "2a", 0, 0, 0]], "relaxed_in": "r²SCAN", "starting_structure": "a calculated one, made by putting other elements into a structure from the Materials Project or the Crystallography Open Database and relaxing it with the learned potential PET-OMat"}, "ground_state": {"method": "r²SCAN", "program": "dft", "energy_above_hull_meV_per_atom": 25, "magnetic_order": "ferrimagnetic"}, "notes_on_the_results": {"notes": ["With 2% less and more volume (steps of 0.02 in ln V), and the shape and atoms relaxed, in the same magnetic order, the pressure changes by +2.77 and −2.45 GPa, which is a bulk modulus of 130 GPa. Each 1% of volume changes a by 0.29% and c by 0.42%.", "The integral of the spin density's size, which is 0.82 μB per atom, changes by −8.59% when squeezed and by +11.80% when stretched, so d ln m/d ln V is 5.10. The net moment changes by +0.003 and −0.005 μB per formula unit.", "The remaining notes are on the crystal's structure and ground state.", "Another structure of this formula, one from OQMD in space group Cmcm, lies 5 meV per atom below the crystal.", "DFT often gives a metal weak moments that the real one lacks, so this one's may not be real.", "Against the structure on which the magnetic orders were first compared, the lowest one's relaxation strains the crystal by up to 1.5%."]}, "run_times": {"this_property": ["r²SCAN relaxation in a fixed cell, 5 runs (3 atoms, 6,561 k-points, spin-polarised): from 9 s (1 step) to 39 s (3 steps) on 16 vCPUs, summing to 95 s."]}}